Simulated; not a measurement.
{"formula": "Hf2O", "space_group": "Pnnm", "property": "optical response and colour of a metal", "method": {"name": "r²SCAN", "program": "dft", "known_error": "In our tests on 21 metals, its reflectance near 633 nm missed the measured one by 4 percentage points in the median, but by 19 to 28 in copper, TiN and AuAl₂, and in an earlier test by 38 in VN."}, "notes": ["The spectrum is that of independent particles, without local fields or spin–orbit coupling. The free electrons' damping isn't calculated, but taken as 0.1 eV. The transitions between bands are smeared by 0.1 eV, and their lifetimes, which would smooth peaks and dips, are left out.", "A reflectance is a flat surface's at normal incidence, and the colour is that of its mirror reflection in daylight. They and ε are means over polarisations. The film is free-standing and has that mean ε, and the sunlight is AM1.5G. The sphere is far smaller than the wavelength, and a value for a range is a mean over photon energy.", "The lowest plasmon is taken as the first energy at which ε₁ rises through zero with an ε₂ under 2, or under 5 if that zero is sharp. The strongest peak of energy loss can lie far higher. Over 8 eV ε₁ often grazes zero, so the plasmon can be many eV wide, and another zero could have counted. Its energy hasn't been tested against measurement."], "values": {"unscreened_plasma_energy_of_free_electrons_eV": 3.17, "least_unscreened_plasma_energy_over_polarisations_eV": 2.45, "polarisation_of_plasmon_and_onset": "along a", "lowest_plasmon_eV": 15.0, "interband_onset_eV": null, "reflectance_percent": {"450 nm": 40, "550 nm": 43, "633 nm": 45, "650 nm": 45}, "permittivity_at_633_nm": {"ε1": 5.7, "ε2": 14}, "interband_ε2": {"0.5 eV": 37, "0.75 eV": 29, "1 eV": 22, "1.25 eV": 18, "1.5 eV": 16, "2 eV": 14, "3 eV": 11, "5 eV": 9.6}, "colour_CIELAB": {"L*": 72, "a*": 1, "b*": 4, "C*": 4}, "sunlight_absorbed_by_an_opaque_piece_percent": 52, "daylight_through_a_10_nm_film_percent": 33, "width_of_hyperbolic_range_eV": 0.0, "absorption_of_a_small_sphere_in_water_um2_per_um3": {"400 to 700 nm": 15, "700 to 1350 nm": 5.9}, "mean_interband_ε2_from_800_to_2500_nm": 23}, "structure": {"cell": {"a": 5.073, "b": 5.708, "c": 3.159}, "sites": [["Hf", "4g", 0.2363, 0.3406, 0], ["O", "2a", 0, 0, 0]], "relaxed_in": "r²SCAN", "starting_structure": "a calculated one from the Alexandria database"}, "ground_state": {"method": "r²SCAN", "program": "dft", "energy_above_hull_meV_per_atom": 51, "magnetic_order": "none"}, "notes_on_the_results": {"notes": ["The free electrons' plasma energy is 3.17 eV (3.7 along a, 3.2 along b and 2.4 along c). The plasmon is given for light polarised along a, where the crystal conducts best. That polarisation's ε₁ first rises through zero at 2.28 eV, but with an ε₂ of 12 that is too damped to count as a plasmon. The lowest zero that is sharp, or has little loss, is the plasmon at 15.00 eV.", "For light polarised along a, the ε₂ of the transitions between bands is already over 1 at 0.3 eV, the lowest energy that is looked at, so no onset is given. A clear window, in which it stays under 1 just above the plasmon, is looked for only where the plasmon lies under 5 eV.", "At 633 nm, by axis, ε is −2.2 + 13i along a, 7.5 + 14i along b and 12 + 14i along c. Depending on the polarisation, it reflects 50% along a, 43% along b and 42% along c, a contrast of 8 points.", "The absorption of a small sphere of it in water has no strong, clear peak between 0.5 and 5 eV, but rises to 48 μm² per μm³ by 5 eV. The sphere's plasmon needs ε₁ near −3.5 and a small ε₂.", "From 0.55 eV to 2.28 eV, ε₁ is negative for one polarisation and positive for another, and that is the widest of several such stretches. But to count as hyperbolic it has to be larger in size than ε₂ in both, and no such range is 0.05 eV wide. Within that stretch it comes nearest at 1.64 eV, where ε is −6.9 + 18i along a, 4.6 + 15i along b and 13 + 11i along c."]}, "run_times": {"this_property": ["r²SCAN single point with independent-particle optics (6 atoms, 660 k-points, 49 empty bands): 17 min on 4 vCPUs (AMD EPYC)."]}}